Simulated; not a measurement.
{"formula": "Ba3BiFe2O8", "space_group": "P-3m1", "property": "infrared spectrum", "method": {"name": "r²SCAN+U (U = 2.5 eV on Fe), from the harmonic vibrations at Γ and the Born charges, with those charges from Berry phases, and with the electronic permittivity in HSE06", "program": "dft", "known_error": "In our tests of r²SCAN on 200 measured infrared and Raman lines of 41 crystals, half of the frequencies were within 1.6% and nine in ten within 7%, soft ones worst, but no intensity was compared with a measurement; none of those tests was on a magnet."}, "notes": ["In our tests HSE06's electronic permittivity was 5% below the measured one in MnO, and 7 to 25% below PBEsol+U's in four oxides.", "By symmetry, the optical modes are 5A1g + 6Eg, seen in Raman spectra alone; 6A2u + 7Eu, seen in infrared spectra alone; and A1u + A2g, seen in neither.", "Only a few kinds of bond are examined in naming a mode's motion, so it may also stretch others.", "The lines are at their harmonic, transverse frequencies, and a negative one is imaginary. Stability away from Γ wasn't calculated. Intensities are areas, averaged over directions and for a mole of the formula as it's written. A relative one has the largest as 100, and is null where symmetry forbids the line. Brackets give the direction of the field that is absorbed. Only the main shares of the kinetic energy are given.", "The values leave out spin–orbit coupling.", "The remaining notes are on the crystal's structure and ground state.", "In our tests on oxides, the gap in r²SCAN with a U missed measured ones by 0.5 eV on average, and was about as often too wide as too narrow.", "r²SCAN+U can choose the wrong magnetic order, or give one to a crystal that really has none."], "caution": "Some of these results are doubtful; see the notes after them.", "values": {"infrared_active_lines": 13, "strongest_line_cm-1": null, "as_calculated_for_the_unstable_structure": {"strongest_line_cm-1": 506, "its_intensity_km_per_mol": 4357, "total_intensity_km_per_mol": 12544, "highest_polar_longitudinal_frequency_cm-1": 832, "lines": [{"frequency_cm-1": -101, "symmetry": "Eu (⊥ c)", "relative_intensity": 14, "raman_active": false, "kinetic_energy": "O 75%, Ba 25%"}, {"frequency_cm-1": 25, "symmetry": "A2g", "relative_intensity": null, "raman_active": false, "kinetic_energy": "O 100%", "motion": "turns FeO₄ groups"}, {"frequency_cm-1": 50, "symmetry": "Eg", "relative_intensity": null, "raman_active": true, "kinetic_energy": "O 92%", "motion": "turns FeO₄ groups"}, {"frequency_cm-1": 72, "symmetry": "Eu (⊥ c)", "relative_intensity": 1, "raman_active": false, "kinetic_energy": "Ba 69%, O 25%"}, {"frequency_cm-1": 83, "symmetry": "A2u (∥ c)", "relative_intensity": 4, "raman_active": false, "kinetic_energy": "Ba 88%"}, {"frequency_cm-1": 87, "symmetry": "Eg", "relative_intensity": null, "raman_active": true, "kinetic_energy": "Ba 97%"}, {"frequency_cm-1": 93, "symmetry": "A1g", "relative_intensity": null, "raman_active": true, "kinetic_energy": "Ba 87%"}, {"frequency_cm-1": 98, "symmetry": "Eu (⊥ c)", "relative_intensity": 13, "raman_active": false, "kinetic_energy": "Ba 52%, O 28%"}, {"frequency_cm-1": 105, "symmetry": "A1u", "relative_intensity": null, "raman_active": false, "kinetic_energy": "O 100%", "motion": "turns FeO₄ groups"}, {"frequency_cm-1": 119, "symmetry": "A2u (∥ c)", "relative_intensity": 6, "raman_active": false, "kinetic_energy": "Ba 45%, Bi 43%"}, {"frequency_cm-1": 145, "symmetry": "Eg", "relative_intensity": null, "raman_active": true, "kinetic_energy": "O 76%, Fe 23%", "motion": "shifts FeO₄ groups"}, {"frequency_cm-1": 155, "symmetry": "Eu (⊥ c)", "relative_intensity": 19, "raman_active": false, "kinetic_energy": "O 57%, Bi 40%"}, {"frequency_cm-1": 227, "symmetry": "A2u (∥ c)", "relative_intensity": 24, "raman_active": false, "kinetic_energy": "O 37%, Bi 30%, Fe 17%"}, {"frequency_cm-1": 234, "symmetry": "Eu (⊥ c)", "relative_intensity": 10, "raman_active": false, "kinetic_energy": "O 83%", "motion": "bends FeO₄ groups"}, {"frequency_cm-1": 234, "symmetry": "A1g", "relative_intensity": null, "raman_active": true, "kinetic_energy": "Fe 48%, O 45%", "motion": "shifts FeO₄ groups"}, {"frequency_cm-1": 253, "symmetry": "Eu (⊥ c)", "relative_intensity": 3, "raman_active": false, "kinetic_energy": "Fe 56%, O 36%", "motion": "bends FeO₄ groups"}, {"frequency_cm-1": 258, "symmetry": "Eg", "relative_intensity": null, "raman_active": true, "kinetic_energy": "O 81%, Fe 19%", "motion": "bends FeO₄ groups"}, {"frequency_cm-1": 283, "symmetry": "A2u (∥ c)", "relative_intensity": 5, "raman_active": false, "kinetic_energy": "O 53%, Fe 42%", "motion": "bends FeO₄ groups"}, {"frequency_cm-1": 286, "symmetry": "Eg", "relative_intensity": null, "raman_active": true, "kinetic_energy": "O 59%, Fe 40%", "motion": "bends FeO₄ groups"}, {"frequency_cm-1": 342, "symmetry": "A1g", "relative_intensity": null, "raman_active": true, "kinetic_energy": "O 74%, Fe 21%", "motion": "bends FeO₄ groups"}, {"frequency_cm-1": 506, "symmetry": "Eu (⊥ c)", "relative_intensity": 100, "raman_active": false, "kinetic_energy": "O 81%, Fe 19%", "motion": "stretches Fe–O antisymmetrically"}, {"frequency_cm-1": 574, "symmetry": "Eg", "relative_intensity": null, "raman_active": true, "kinetic_energy": "O 89%", "motion": "stretches Fe–O antisymmetrically"}, {"frequency_cm-1": 586, "symmetry": "A2u (∥ c)", "relative_intensity": 13, "raman_active": false, "kinetic_energy": "O 91%", "motion": "stretches Fe–O"}, {"frequency_cm-1": 647, "symmetry": "A1g", "relative_intensity": null, "raman_active": true, "kinetic_energy": "O 95%", "motion": "stretches Fe–O"}, {"frequency_cm-1": 724, "symmetry": "A1g", "relative_intensity": null, "raman_active": true, "kinetic_energy": "O 83%, Fe 17%", "motion": "stretches Fe–O antisymmetrically"}, {"frequency_cm-1": 731, "symmetry": "A2u (∥ c)", "relative_intensity": 76, "raman_active": false, "kinetic_energy": "O 86%", "motion": "stretches Fe–O"}]}}, "structure": {"cell": {"a": 5.978, "c": 7.561}, "sites": [["Ba", "1a", 0, 0, 0], ["Ba", "2d", "1/3", "2/3", 0.3421], ["Bi", "1b", 0, 0, 0.5], ["Fe", "2d", "1/3", "2/3", 0.7898], ["O", "2d", "1/3", "2/3", 0.0252], ["O", "6i", 0.1686, 0.8314, 0.6829]], "relaxed_in": "r²SCAN+U (U = 2.5 eV on Fe)", "starting_structure": "a calculated one from the Alexandria database"}, "ground_state": {"method": "r²SCAN+U", "program": "dft", "energy_above_hull_meV_per_atom": 74, "magnetic_order": "antiferromagnetic"}, "notes_on_the_results": {"notes": ["No line or strength counts as a value, since the structure is unstable.", "The Born charges, as means over directions and each element's atoms, are 2.82 for Ba, 4.85 for Bi, 3.03 for Fe and −2.42 for O. A line's dipole needn't follow from the mean Born charges, since their principal values run from 2.44 to 3.49 for Ba and from −5.36 to −1.56 for O.", "An imaginary frequency means that in r²SCAN+U the crystal would distort along that vibration. Moving the atoms along the vibration at 101i cm⁻¹ would lower the space group to Cm or C2, or further, depending on how its components are combined."]}, "run_times": {"this_property": ["r²SCAN+U finite-difference Γ-point phonons with their ground state (28 atoms, 54 k-points, spin-polarised): 13 min on 16 vCPUs (Intel Xeon).", "r²SCAN+U single point with Berry-phase polarisation, 13 runs (28 atoms, 147 k-points, spin-polarised): 25 s to 2.8 min each on 16 vCPUs (Intel Xeon), summing to 20 min.", "HSE06 single point (28 atoms, 36 k-points, spin-polarised): 86 s on 16 vCPUs (Intel Xeon).", "HSE06 DFPT permittivity and Born charges with their ground state (28 atoms, 36 k-points, further k-points of its own for the field's response, spin-polarised): 17 min on 32 vCPUs (Intel Xeon).", "Together these used 19 vCPU-hours."]}}